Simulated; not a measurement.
{"material": "amorphous SiO₂/largely crystalline HfO₂ with an oxide layer of 50% Al and 50% Ca", "family": "dipole layers between amorphous silica and largely crystalline hafnia", "design": {"dopant": "Ca", "codopant": "Al", "share": 50}, "added_cations_1e14_per_cm2": {"Al": 3.63, "Ca": 3.63}, "method": "Learned potentials made this structure. NEP89 quenched the two films, and PET-MAD relaxed them, and then, with every mass set to 25 u, melted the middle of the stack at 5000 K, held it at 3200 K for 4.5 ps, cooled it to 1400 K in 9 ps and then to 100 K, and relaxed it. r²SCAN at 500 eV (PAW, Γ point, dipole correction) then relaxed it for up to 12 steps, towards 0.12 eV/Å. Atoms tagged 0 stayed where the potentials put them, and those tagged 2 moved as one body. The undoped stacks' and crystalline oxides' values were calculated beforehand in the DFT code, with the same PAW files. A threshold shift is the vacuum step of a blank, which is the same stack with a layer of HfO₂, less this stack's.", "check_against_measurements": "This method missed its check: for six elements, differences between mean shifts were 0.32 V off, where 0.25 was allowed and predicting no change gives 0.44. That supports a large change's direction, and not its size. The other quantities are unchecked. Measured with Al alone, in other stacks: +40 mV for each 10¹⁴/cm² (Suarez-Segovia et al., IEEE Electron Device Letters), and +0.12 V for 0.56 nm of its oxide (Zheng et al., IEEE Transactions on Electron Devices, 2022). No measured shift was compared for Ca.", "limits": "There is no silicon channel, gate metal or fixed charge, and the layer was put at the interface by hand. The potentials have no explicit long-range electrostatics. PET-MAD's energies favour large dipoles more than r²SCAN's do, so it probably exaggerates differences between layers. The slab's free faces can set its gap. The melt's height is fixed by an assumed volume for each oxide, which the added thickness mostly repeats.", "note": "This is one small glass. Its step scatters from glass to glass by 0.6 to 1.2 V, depending on the layer, so only the mean of many is a prediction. A state's shares are as the DFT code divides it among the atoms, and another division would give other shares.", "zero_of_the_shifts": "The blank only adds HfO₂ to HfO₂, which should shift nothing, yet its vacuum step lies 0.26 ± 0.05 V from that of the stack with no layer, for an unknown cause. So the zero of these shifts is unsure by about that much, and those from the blank were mostly more negative than the measured ones.", "threshold_shift_of_all_cells_V": {"mean": -0.407, "standard_error": 0.08, "cells": 128, "mean_from_the_stack_with_no_layer": -0.143}, "r2SCAN": {"vacuum_step_hafnia_less_silica_eV": -1.134, "slab_gap_eV": 3.844, "highest_filled_state_shares": {"O": 0.94, "Si": 0.0, "Hf": 0.06, "Ca": 0.0, "Al": 0.0}, "lowest_empty_state_shares": {"O": 0.42, "Si": 0.0, "Hf": 0.56, "Ca": 0.01, "Al": 0.0}, "threshold_shift_V": 0.079, "largest_force_left_eV_per_angstrom": 0.115, "dopants": {"Al": {"effective_coordination_number": 4.12, "oxygen_bond_angstrom": 1.795, "share_of_its_oxygens_on_Si": 0.36, "share_of_its_oxygens_on_Hf": 0.71}, "Ca": {"effective_coordination_number": 5.33, "oxygen_bond_angstrom": 2.421, "share_of_its_oxygens_on_Si": 0.41, "share_of_its_oxygens_on_Hf": 0.77}}, "Si_O_Si_bridges": 42, "oxygens_on_one_Si": 12, "O_O_bonds": 0}, "structure_from_the_learned_potentials": {"cell_angstrom": [10.5, 10.5, 29.0], "elements": "O Si O O O Si Si Si Si O O Si O O Si O O Si O O O Si O O O O O Si Si Si O O O O O Si O Si O Si O O O Si Si O O O Si Si O O Si O Si O O O O O O Si O O Si O O O O O O Si Hf O O Hf O Hf O Hf O O Hf O Hf O O O O O Hf Hf Hf O O Hf O O O Hf O Hf O Hf O O O O Hf Hf Hf Hf O Hf O O O Hf O O O O O Hf O Hf O O O O Hf O O O O Hf O O O O O Hf O O O Ca O O Ca Al O Al Al O O O Ca O O Ca O Al", "tags": "000101101000011110101101111000110100010111000001100111101000011001010111222211211122221111112221221122221111221112222112212122111112211121222211111111111111111111", "positions_angstrom": [[9.705, 2.914, 5.499], [5.353, 4.503, 6.91], [2.316, 9.972, 6.024], [5.776, 3.978, 10.908], [0.91, 6.389, 7.839], [9.622, 4.528, 11.006], [6.569, 9.227, 14.577], [0.956, 6.766, 6.24], [2.292, 7.54, 11.658], [6.154, 0.969, 8.105], [7.594, 1.298, 5.937], [10.492, 2.656, 8.649], [0.578, 3.699, 7.554], [8.141, 8.296, 10.722], [4.67, 2.798, 11.182], [1.605, 7.324, 10.197], [2.559, 10.145, 10.227], [9.18, 1.547, 6.275], [5.573, 0.086, 14.665], [6.654, 5.392, 6.53], [0.607, 4.592, 11.838], [3.808, 9.817, 11.222], [1.204, 1.643, 9.027], [0.981, 0.372, 17.827], [8.58, 6.905, 12.964], [5.479, 2.113, 12.401], [8.632, 4.283, 12.233], [7.882, 5.614, 7.536], [3.874, 9.891, 6.56], [2.011, 6.292, 9.025], [1.263, 8.481, 12.457], [6.592, 6.267, 10.245], [5.508, 2.968, 6.393], [2.641, 6.029, 12.188], [10.183, 0.298, 5.926], [0.75, 9.684, 6.489], [4.953, 0.424, 5.857], [8.038, 6.949, 9.856], [9.308, 1.839, 7.874], [2.196, 4.698, 11.372], [0.186, 10.375, 10.81], [3.202, 3.45, 11.693], [0.666, 5.363, 5.417], [6.073, 1.426, 6.54], [3.725, 6.947, 6.722], [9.153, 5.271, 6.691], [5.13, 4.514, 8.531], [2.201, 4.856, 9.751], [0.974, 1.917, 17.241], [10.303, 4.247, 6.232], [4.221, 5.457, 6.265], [9.867, 3.337, 9.957], [1.172, 0.054, 9.505], [9.336, 9.4, 12.811], [6.282, 4.803, 9.63], [3.804, 10.355, 8.124], [10.183, 1.864, 16.263], [2.442, 7.147, 5.786], [4.506, 8.368, 6.485], [0.769, 9.697, 8.122], [0.193, 8.203, 6.023], [8.209, 8.33, 12.368], [7.861, 9.876, 15.353], [7.91, 7.113, 8.186], [4.909, 0.551, 9.074], [5.166, 10.055, 10.326], [7.689, 4.542, 8.757], [4.411, 1.931, 9.842], [3.37, 6.848, 8.319], [6.82, 8.882, 13.014], [9.308, 5.956, 10.254], [0.334, 9.849, 12.377], [0.854, 6.486, 23.144], [0.845, 2.484, 21.576], [0.853, 5.009, 21.76], [4.351, 1.232, 23.157], [9.366, 8.989, 19.787], [1.41, 6.332, 16.433], [2.603, 5.335, 23.577], [1.063, 0.902, 19.783], [6.326, 3.484, 19.91], [3.651, 0.2, 12.544], [6.101, 3.895, 22.05], [6.103, 0.084, 23.583], [0.85, 1.229, 23.156], [7.849, 10.262, 21.762], [2.993, 5.282, 15.948], [2.62, 4.317, 20.025], [10.307, 3.674, 14.518], [7.22, 6.699, 17.567], [4.113, 5.86, 19.326], [4.7, 2.385, 19.292], [7.852, 6.485, 23.147], [4.348, 7.732, 21.569], [0.851, 10.264, 21.755], [0.632, 8.018, 19.137], [2.6, 2.526, 23.531], [7.847, 2.485, 21.571], [3.044, 1.276, 19.56], [9.701, 5.45, 13.831], [6.104, 7.775, 23.524], [7.851, 1.233, 23.155], [4.352, 10.26, 21.768], [2.601, 3.893, 22.055], [9.348, 1.111, 19.877], [6.053, 0.882, 19.753], [2.096, 9.318, 19.874], [8.311, 5.025, 15.194], [6.101, 9.147, 22.052], [9.6, 9.15, 22.041], [8.125, 2.766, 19.276], [4.072, 3.649, 16.219], [6.362, 9.639, 17.581], [4.352, 6.48, 23.152], [2.595, 7.778, 23.522], [9.594, 2.529, 23.533], [7.847, 7.735, 21.562], [0.731, 4.766, 19.224], [4.515, 7.459, 18.092], [9.602, 5.34, 23.575], [4.351, 5.009, 21.761], [0.816, 2.697, 18.674], [9.602, 7.78, 23.512], [7.694, 6.925, 19.653], [4.348, 2.481, 21.572], [2.6, 9.146, 22.047], [5.818, 4.543, 15.788], [7.631, 2.317, 15.201], [0.396, 4.928, 17.279], [6.023, 6.02, 19.956], [7.698, 10.295, 19.316], [9.603, 0.085, 23.572], [6.102, 5.333, 23.575], [9.522, 3.953, 20.01], [5.127, 1.925, 17.286], [6.691, 0.964, 16.345], [2.597, 0.083, 23.576], [8.201, 3.84, 17.463], [7.851, 5.012, 21.759], [0.854, 7.734, 21.558], [6.098, 2.526, 23.526], [9.6, 3.897, 22.056], [6.51, 8.709, 19.91], [0.513, 6.59, 14.722], [4.384, 4.247, 18.224], [10.124, 9.971, 15.595], [7.959, 1.204, 17.847], [9.792, 6.434, 19.454], [4.363, 9.633, 19.137], [9.078, 3.241, 15.802], [3.984, 2.477, 14.528], [7.254, 5.132, 16.623], [4.63, 1.145, 13.607], [2.0, 6.481, 18.842], [3.739, 8.243, 11.576], [2.254, 2.431, 16.443], [6.754, 3.785, 13.667], [5.907, 8.012, 15.385], [0.628, 8.144, 17.165], [1.55, 2.332, 14.222], [0.75, 0.334, 13.579], [5.943, 7.932, 17.127]]}, "structure_after_r2SCAN": {"cell_angstrom": [10.5, 10.5, 29.0], "elements": "O Si O O O Si Si Si Si O O Si O O Si O O Si O O O Si O O O O O Si Si Si O O O O O Si O Si O Si O O O Si Si O O O Si Si O O Si O Si O O O O O O Si O O Si O O O O O O Si Hf O O Hf O Hf O Hf O O Hf O Hf O O O O O Hf Hf Hf O O Hf O O O Hf O Hf O Hf O O O O Hf Hf Hf Hf O Hf O O O Hf O O O O O Hf O Hf O O O O Hf O O O O Hf O O O O O Hf O O O Ca O O Ca Al O Al Al O O O Ca O O Ca O Al", "tags": "000101101000011110101101111000110100010111000001100111101000011001010111222211211122221111112221221122221111221112222112212122111112211121222211111111111111111111", "positions_angstrom": [[9.705, 2.914, 5.499], [5.353, 4.503, 6.91], [2.316, 9.972, 6.024], [5.738, 3.97, 10.905], [0.91, 6.389, 7.839], [9.607, 4.525, 10.967], [6.471, 9.067, 14.477], [0.956, 6.766, 6.24], [2.276, 7.513, 11.657], [6.154, 0.969, 8.105], [7.594, 1.298, 5.937], [10.492, 2.656, 8.649], [0.578, 3.699, 7.554], [8.177, 8.289, 10.691], [4.634, 2.78, 11.153], [1.591, 7.31, 10.195], [2.539, 10.094, 10.175], [9.18, 1.547, 6.275], [5.483, -0.071, 14.556], [6.654, 5.392, 6.53], [0.58, 4.581, 11.811], [3.776, 9.776, 11.173], [1.204, 1.643, 9.027], [0.889, 0.159, 17.635], [8.572, 6.857, 12.927], [5.445, 2.039, 12.333], [8.57, 4.263, 12.144], [7.882, 5.614, 7.536], [3.874, 9.891, 6.56], [2.011, 6.292, 9.025], [1.236, 8.446, 12.444], [6.607, 6.257, 10.247], [5.508, 2.968, 6.393], [2.636, 6.002, 12.176], [10.183, 0.298, 5.926], [0.75, 9.684, 6.489], [4.953, 0.424, 5.857], [8.053, 6.941, 9.842], [9.308, 1.839, 7.874], [2.172, 4.684, 11.361], [0.172, 10.364, 10.804], [3.175, 3.43, 11.673], [0.666, 5.363, 5.417], [6.073, 1.426, 6.54], [3.725, 6.947, 6.722], [9.153, 5.271, 6.691], [5.13, 4.514, 8.531], [2.194, 4.851, 9.74], [0.881, 1.722, 17.101], [10.303, 4.247, 6.232], [4.221, 5.457, 6.265], [9.858, 3.321, 9.945], [1.154, 0.051, 9.497], [9.306, 9.367, 12.803], [6.28, 4.797, 9.636], [3.804, 10.355, 8.124], [10.08, 1.705, 16.143], [2.442, 7.147, 5.786], [4.506, 8.368, 6.485], [0.769, 9.697, 8.122], [0.193, 8.203, 6.023], [8.201, 8.284, 12.334], [7.763, 9.688, 15.269], [7.91, 7.113, 8.186], [4.909, 0.551, 9.074], [5.154, 10.048, 10.319], [7.689, 4.542, 8.757], [4.379, 1.93, 9.805], [3.37, 6.848, 8.319], [6.767, 8.783, 12.911], [9.331, 5.953, 10.215], [0.306, 9.809, 12.361], [0.718, 6.195, 22.987], [0.709, 2.193, 21.419], [0.717, 4.718, 21.604], [4.216, 0.941, 23.0], [9.203, 8.694, 19.63], [1.345, 6.124, 16.347], [2.467, 5.044, 23.42], [0.929, 0.625, 19.623], [6.188, 3.232, 19.778], [3.559, 0.171, 12.471], [5.965, 3.604, 21.893], [5.968, -0.207, 23.426], [0.714, 0.938, 22.999], [7.714, 9.972, 21.605], [2.915, 5.097, 15.789], [2.491, 4.066, 19.872], [10.191, 3.517, 14.377], [7.098, 6.516, 17.424], [3.997, 5.647, 19.223], [4.564, 2.158, 19.147], [7.716, 6.194, 22.99], [4.212, 7.442, 21.412], [0.716, 9.973, 21.598], [0.487, 7.74, 19.006], [2.464, 2.235, 23.374], [7.711, 2.194, 21.414], [2.915, 1.023, 19.406], [9.624, 5.338, 13.783], [5.968, 7.484, 23.367], [7.715, 0.943, 22.998], [4.217, 9.969, 21.611], [2.466, 3.603, 21.898], [9.234, 0.827, 19.737], [5.936, 0.652, 19.591], [1.951, 9.053, 19.71], [8.232, 4.883, 15.124], [5.965, 8.856, 21.895], [9.465, 8.859, 21.884], [7.987, 2.492, 19.149], [4.001, 3.493, 16.113], [6.214, 9.428, 17.443], [4.216, 6.189, 22.995], [2.459, 7.487, 23.365], [9.458, 2.239, 23.376], [7.711, 7.444, 21.405], [0.597, 4.498, 19.073], [4.384, 7.226, 17.954], [9.467, 5.049, 23.418], [4.215, 4.718, 21.604], [0.697, 2.447, 18.553], [9.466, 7.49, 23.355], [7.577, 6.68, 19.499], [4.212, 2.19, 21.414], [2.464, 8.855, 21.89], [5.734, 4.389, 15.667], [7.533, 2.162, 15.072], [0.307, 4.682, 17.116], [5.916, 5.764, 19.81], [7.557, 10.031, 19.164], [9.467, -0.205, 23.415], [5.966, 5.043, 23.418], [9.388, 3.67, 19.859], [5.04, 1.738, 17.157], [6.604, 0.804, 16.216], [2.461, -0.208, 23.418], [8.07, 3.624, 17.355], [7.715, 4.722, 21.602], [0.718, 7.444, 21.401], [5.963, 2.235, 23.369], [9.464, 3.606, 21.899], [6.362, 8.458, 19.761], [0.505, 6.416, 14.615], [4.279, 4.047, 18.113], [10.054, 9.812, 15.531], [7.875, 0.951, 17.708], [9.662, 6.147, 19.307], [4.218, 9.424, 18.971], [8.993, 3.074, 15.678], [3.926, 2.351, 14.432], [7.155, 4.938, 16.53], [4.592, 1.046, 13.52], [1.868, 6.228, 18.679], [3.725, 8.209, 11.554], [2.166, 2.278, 16.341], [6.689, 3.696, 13.573], [5.78, 7.841, 15.24], [0.466, 7.914, 17.052], [1.499, 2.258, 14.114], [0.725, 0.265, 13.573], [5.805, 7.728, 16.984]]}, "run_times": ["melt and quench of 2 cells with the learned potential PET-MAD, 64 runs (162 atoms): 1,917 to 4,628 s each on 4 vCPUs (AMD EPYC, Intel Xeon).", "r²SCAN relaxation, 128 runs (162 atoms): 103 to 1,247 s each on 16 vCPUs (AMD EPYC, Intel Xeon).", "HSE06 single point, 4 runs (162 atoms): 404 to 486 s each on 16 vCPUs (AMD EPYC)."]}